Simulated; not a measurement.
{"formula": "CaMnSbO6", "space_group": "P-31c", "property": "electric field gradients and quadrupole couplings", "method": {"name": "r²SCAN+U (U = 1.7 eV on Mn)", "program": "dft", "known_error": "In our tests on 74 crystals, none a known magnet or with a U, 83 quadrupole couplings lay typically 10% from the measured ones, but small ones can be far off, and in four salts with nearly degenerate d orbitals Fe's Mössbauer splittings were mostly 1.6 to 3 times too large."}, "notes": ["The gradients are for atoms at rest. Vzz is the tensor's principal value of largest size. A coupling is the size of eQVzz/h, for the isotope's tabulated quadrupole moment Q (Stone, IAEA, INDC(NDS)-0833, 2021).", "Spin–orbit coupling is left out, which can move the gradients at and beside Sb. In our tests it moved some heavy elements' by next to nothing, and Bi's in Bi₂Se₃ by over half.", "The gradients are those of the magnetic state, whose order, uneven filling of the orbitals or slight distortion can give a site a gradient or an asymmetry that the structure's symmetry forbids. Where it makes a site's atoms differ, the largest is given. An NQR line leaves out the hyperfine field of that order, which would split it.", "The remaining notes are on the crystal's structure and ground state.", "r²SCAN+U can choose the wrong magnetic order, or give one to a crystal that really has none."], "caution": "Some of these results are doubtful; see the notes after them.", "values": {"sites": {"Ca": {"Vzz_1e21_V_per_m2": -1.19, "asymmetry": 0.0, "isotope": "43Ca", "quadrupole_coupling_size_MHz": 1.18, "highest_NQR_line_MHz": 0.252}, "Mn": {"Vzz_1e21_V_per_m2": 0.6, "asymmetry": 0.0, "isotope": "55Mn", "quadrupole_coupling_size_MHz": 4.81, "highest_NQR_line_MHz": 1.44}, "Sb": {"Vzz_1e21_V_per_m2": 5.25, "asymmetry": 0.0, "Vzz_axis": "along c", "isotope": "121Sb", "quadrupole_coupling_size_MHz": 69.0, "highest_NQR_line_MHz": 20.7}, "O": {"Vzz_1e21_V_per_m2": 5.71, "asymmetry": 0.73, "isotope": "17O", "quadrupole_coupling_size_MHz": 3.53, "highest_NQR_line_MHz": 0.977}}}, "structure": {"cell": {"a": 5.114, "c": 9.931}, "sites": [["Ca", "2b", 0, 0, 0], ["Mn", "2c", "1/3", "2/3", 0.25], ["Sb", "2d", "2/3", "1/3", 0.25], ["O", "12i", 0.0134, 0.3758, 0.1432]], "relaxed_in": "r²SCAN+U (U = 1.7 eV on Mn)", "starting_structure": "a calculated one from the Alexandria database"}, "ground_state": {"method": "r²SCAN+U", "program": "dft", "energy_above_hull_meV_per_atom": 130, "magnetic_order": "ferromagnetic"}, "notes_on_the_results": {"notes": ["By Löwdin's projections, Sb's p orbital along the axis of Vzz holds 0.56 electrons, and the two across it 0.59 each on average. These counts move charge from anions to cations, so they compare only between sites with like neighbours, and to about 0.03 electron. In our tests an imbalance of under 0.2 electron followed the gradient poorly.", "At Ca, Mn and O, a coarser mesh of k-points may change the gradient by up to a quarter, or by 0.04 × 10²¹ V/m² where it is small.", "The remaining notes are on the crystal's structure and ground state.", "The electrons with a U may settle in several states, and this is the lowest that a search found in this cell.", "The crystal comes out as a metal with its U, which suits insulators: a U favours moments, and an order of charges or orbitals that would open a gap can be missed."]}, "run_times": {"this_property": ["r²SCAN+U single point with electric field gradients, 2 runs (18 atoms, spin-polarised): 32 s (500 k-points) and 61 s (1,183 k-points) on 16 vCPUs (AMD EPYC).", "r²SCAN+U single point (18 atoms, 600 k-points, spin-polarised): 40 s on 16 vCPUs (AMD EPYC).", "Together these used 35 vCPU-minutes."]}}